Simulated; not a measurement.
{"formula": "KYCl4", "space_group": "P2/c", "property": "electric field gradients and quadrupole couplings", "method": {"name": "r²SCAN+rVV10", "program": "dft", "known_error": "In our tests on 74 crystals, 83 quadrupole couplings of various elements lay typically 10% from the measured ones, and within 25% four times in five, though small ones can be far off."}, "notes": ["The gradients are for atoms at rest. Vzz is the tensor's principal value of largest size. A coupling is the size of eQVzz/h, for the isotope's tabulated quadrupole moment Q (Stone, IAEA, INDC(NDS)-0833, 2021). A site's number counts its element's sites in the structure's order.", "The remaining notes are on the crystal's structure and ground state.", "The gap of a halide in r²SCAN+rVV10 is typically 25 to 35% too narrow, by our tests."], "caution": "Some of these results are doubtful; see the notes after them.", "values": {"sites": {"K": {"Vzz_1e21_V_per_m2": -0.8, "asymmetry": 0.89, "isotope": "39K", "quadrupole_coupling_size_MHz": 1.17, "highest_NQR_line_MHz": 0.659}, "Y": {"Vzz_1e21_V_per_m2": 4.56, "asymmetry": 0.79}, "Cl1": {"Vzz_1e21_V_per_m2": 3.7, "asymmetry": 0.32, "Vzz_axis": "towards a neighbouring Y", "isotope": "35Cl", "quadrupole_coupling_size_MHz": 7.31, "highest_NQR_line_MHz": 3.72}, "Cl2": {"Vzz_1e21_V_per_m2": 3.36, "asymmetry": 0.92, "Vzz_axis": "at 28° to its shortest bond (to Y)", "isotope": "35Cl", "quadrupole_coupling_size_MHz": 6.63, "highest_NQR_line_MHz": 3.76}}}, "structure": {"cell": {"a": 7.017, "b": 7.224, "c": 7.06, "beta": 98.89}, "sites": [["K", "2e", 0, 0.2224, 0.25], ["Y", "2f", 0.5, 0.6726, 0.25], ["Cl", "4g", 0.2602, 0.0847, 0.6063], ["Cl", "4g", 0.2761, 0.427, 0.009]], "relaxed_in": "r²SCAN+rVV10", "starting_structure": "a calculated one, made by putting other elements into a structure from the Materials Project or the Crystallography Open Database and relaxing it with the learned potential PET-OMat"}, "ground_state": {"method": "r²SCAN+rVV10", "program": "dft", "energy_above_hull_meV_per_atom": 47, "magnetic_order": "none"}, "notes_on_the_results": {"notes": ["By Löwdin's projections, Cl1's p orbital along the axis of Vzz holds 1.80 electrons, and the two across it 1.88 each on average; Cl2's p orbital along the axis of Vzz holds 1.80 electrons, and the two across it 1.87 each on average. These counts move charge from anions to cations, so they compare only between sites with like neighbours, and to about 0.03 electron. In our tests an imbalance of under 0.2 electron followed the gradient poorly.", "Where the asymmetry is near 1, Vzz's sign and axis say little.", "The remaining notes are on the crystal's structure and ground state.", "The crystal's relaxation moved far from the starting structure.", "Another structure of this formula, one built by analogy with a form of NaYCl₄, in space group P-1, lies 31 meV per atom below the crystal."]}, "run_times": {"this_property": ["r²SCAN+rVV10 single point with electric field gradients (12 atoms, 120 k-points): 10 s on 16 vCPUs (Intel Xeon).", "r²SCAN+rVV10 single point (12 atoms, 120 k-points): 14 s on 16 vCPUs (Intel Xeon).", "Together these used 6.4 vCPU-minutes."]}}